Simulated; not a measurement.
{"formula": "Zr3Pt4", "space_group": "R-3", "property": "surface energy and work function", "of": {"face": "(1 0 -1 1)", "terminations": ["Pt, with Zr at 0.17 Å, Zr at 0.81 Å, Pt at 1.02 Å and Pt at 1.31 Å beneath it as cut", "Pt, with Zr2Pt at 0.36 Å beneath it as cut"]}, "method": {"name": "r²SCAN on a slab", "program": "dft", "known_error": "In our r²SCAN tests, work functions were 0.2 eV too low on average and up to 0.7 (37 faces of 16 crystals), and five elements' mean surface energies within 21% of measurement; compounds' are untested."}, "notes": ["The surface stress is rough: in our test on one face of a metal, it went from 0.8 to 1.9 N/m with the mesh and the thickness.", "The slab's two sides differ, so its energy and stress are their means, and any pair of numbers is in the order of the terminations.", "The slab is bare and stoichiometric. A learned potential (PET-OMat) chose its cut and starting positions, from which r²SCAN relaxed it, with its middle held. A reconstruction may have been missed, and no other thickness was tried.", "The values leave out spin–orbit coupling."], "values": {"mean_surface_energy_J_per_m2": 1.88, "work_function_eV": [3.75, 4.35], "mean_tensile_surface_stress_averaged_over_directions_N_per_m": 1.7, "outer_atoms_move_out_from_slab_middle_A": [{"Pt": -0.31}, {"Pt": -0.14}]}, "structure": {"cell": {"a": 12.606, "c": 5.548}, "sites": [["Zr", "18f", 0.0432, 0.2158, 0.2274], ["Pt", "3a", 0, 0, 0], ["Pt", "3b", 0, 0, 0.5], ["Pt", "18f", 0.0539, 0.2703, 0.711]], "relaxed_in": "r²SCAN", "starting_structure": "a calculated one from the Materials Cloud three-dimensional crystals database, as copied in the data set Massive Atomic Diversity", "slab": {"atoms": 42, "thickness_A": 14.8, "surface_cell": {"a": 7.51, "b": 7.51, "gamma": 114.1}}}, "ground_state": {"method": "r²SCAN", "program": "dft", "energy_above_hull_meV_per_atom": 34, "magnetic_order": "none"}, "notes_on_the_results": {"notes": ["The cut breaks 29.1 Zr–Pt (2.71 to 3.09 Å), 11.7 Zr–Zr (3.55 to 3.65 Å) and 9.7 Pt–Pt (2.77 to 3.34 Å) bonds per nm², for the two new faces together.", "Another cut of this face gives 1.91 J/m², as the mean of its two sides.", "Another cut of this face gives 1.93 J/m²."]}, "run_times": {"this_property": ["The learned potential PET-OMat, first guess at the structure, which DFT may not use (14 atoms): 7 s on 4 vCPUs (AMD EPYC).", "The learned potential PET-OMat, screening and relaxations of candidate slabs, 3 runs (at most 112 atoms): from 56 s (1 face) to 5.6 min (13 faces) on 16 vCPUs, summing to 8.3 min.", "r²SCAN relaxation in a fixed cell, 6 runs (cell with vacuum): from 82 s (28 atoms, 35 k-points, 6 steps) to 3.8 min (70 atoms, 14 k-points, 9 steps) on 16 vCPUs (AMD EPYC), summing to 16 min.", "r²SCAN single point, 11 runs: from 48 s (14 atoms, 840 k-points) to 3.8 min (84 atoms, 35 k-points, cell with vacuum) on 16 vCPUs (AMD EPYC), summing to 20 min.", "Together these used 12 vCPU-hours.", "These runs were for 6 cuts of its faces together."]}}